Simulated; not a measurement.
{"subject": "A step of wet etching: the Si–O bond of Si(OSiH₃)₂(CH₃)–OSiH₃, attacked in water by water, helped by NH₄⁺, with 3 further water molecules", "context": "The cluster is a free molecule that stands for one site of a low-k organosilicate, with no lattice to hold it. The etchant is met in ammonium salts. Clusters and etchants are crossed systematically, so this needn't be a workable etch, and one step's rate isn't a film's etch rate.", "cluster_smiles": "C[Si:1](O[SiH3])(O[SiH3])[O:2][SiH3]", "etchant_smiles": "[OH2:3].[NH4+]", "numbered_atoms": "1 is the centre, 2 leaves it, and 3 or an atom like it attacks. Protons on N, O, S and halogens are free to move, so the names are of the starting forms.", "total_charge": 1, "method": {"search": "A learned potential (OrbMol-v2), with a correction for the solvent that we fitted to DFT, searched at random for the complexes, intermediates and saddles, with protons passing directly or by way of the other molecules. It kept only paths on which the named etchant breaks the named bond, though a water may bind the centre too, and which leave the cluster's other bonds whole. So an attack by another of the molecules, on another bond or on a capping group may be faster. Most of that search ran on a quicker network that we taught to copy the potential, which then refined the lowest. All structures are closed shells, so no path by way of radicals, or of the solid's own electrons and holes, was searched.", "structures_and_vibrations": "B3LYP-D4 in PySCF, in a C-PCM continuum of water with SMD's radii (but at least 2 Å for metals), then converged the lowest candidates, followed each saddle downhill to both its ends by relaxations in short steps, and gave the vibrations, by differences of its forces. Its basis is def2-SVP on H to F, and def2-TZVP on heavier atoms without the main groups' f functions, with diffuse functions on N, chalcogens and halogens. Every structure, vibration and energy here is from DFT or beyond. ", "energies": "Final energies are single points by PySCF, in the def2-TZVPD basis with density fitting, in SMD's continuum of water at 25 °C, with SMD18's radii for Br and I and at least 2 Å for each metal. Elements past Kr have def2's scalar-relativistic core potentials, and there is no other relativity, no spin–orbit coupling and no counterpoise correction. The second continuum is C-PCM, with 1.2 times the van der Waals radii (1.32 Å for H, and at least 2.4 Å for metals) and no surface tensions. The values in a vacuum are on the same structures. There most ions with two or more negative charges don't bind their last electrons, which only the basis holds in. CCSD(T) is a composite estimate of its basis limit in a vacuum, with ωB97M-V's solvation energy added: Hartree–Fock in quadruple zeta, MP2's correlation extrapolated from triple and quadruple zeta (both by PySCF), and Psi4's DLPNO-CCSD(T) less its local MP2 in triple zeta, with its normal cut-offs, but for a tight one on pairs and looser ones on triples. The bases are jun-cc-pV(n+d)Z for H, B to F and Al to Cl, cc-pwCVnZ for the d block, and aug-cc-pwCVnZ less its highest diffuse shell for the heavier p block, with core potentials from Cu on. The d block's outer cores and the heavier p block's d shells are correlated, and other cores are frozen. On 14 small reactions of ours, the local approximation was 0.014 eV (0.6% of their mean size) from canonical CCSD(T) on average, and at most 0.04 eV (3%), and bound every complex a little too weakly.", "charges_and_bond_orders": "Charges, Wiberg's bond orders (both in intrinsic atomic orbitals) and frontier levels are ωB97M-V's in SMD. Atoms are numbered by their lines in that point's own structure, and angles are in degrees.", "free_energies": "A free energy adds to each method's energy the zero-point and thermal terms of a rigid rotor and harmonic oscillator, with Grimme's free-rotor entropy for soft modes, at 1 mol/L. Each state is the lowest arrangement that was found for it, with no symmetry number or entropy of conformers, so values are for one bond. Changes of conformer and of hydrogen bonds, the moves of protons away from an intermediate's centre or within the reactants' and products' complexes, and a metal's uptake of water are all taken to be fast.", "barriers_and_rates": "The barrier is the largest rise in free energy along the path, from the separate reactants, their complex, or any intermediate that is reached before that rise's top. B3LYP-D4, with estimated thermal terms, judges which minima off the path are so reached. But where such a minimum seemed deep enough to raise the barrier, and its way in lay within about 30 kJ/mol of that top, ωB97M-V at 25 °C settles it for all methods. Every method's barrier is along the path that is lowest by ωB97M-V, which needn't be its own lowest. Rates are Eyring's, with no tunnelling or recrossing. The continuum is that of pure water at 25 °C at every temperature, which is a rough stand-in for a hot or concentrated bath, and its own entropy is counted in the energy. Bringing molecules together costs a gas's entropy here, so a barrier from the separate reactants probably grows too fast with temperature, by roughly 15 kJ/mol in 100 K, and these rates give no reliable activation energy."}, "known_errors": "These calculations missed their check against measurements, in every method. On 31 measured rates of molecules in water, ωB97M-V's barriers are 13 kJ/mol (17%) off on average, which is over a hundredfold in rate. It orders 49 of 53 clearly different pairs of molecules' rates rightly, but its differences are about as far off as the measured ones are large. Against 19 etch rates of Si, Ge and their compounds, each taken as one site's barrier, it's 27 kJ/mol (30%) off, and orders only 16 of 21 clear pairs rightly, so it doesn't predict selectivities. Its 22 activation energies are 30 kJ/mol (51%) too low on average. No molecule tested an oxidation, fluoride's attack on Si, or any bond of Si or Ge but Si–O, and nothing tested HfO₂, ZrO₂, a low-k film or any III–V compound but AlN. For Si–O bonds, ωB97M-V's barriers are 13 kJ/mol (19%) too high on average for four methylsiloxanes with H₃O⁺ and OH⁻, but 30 (30%) too low against six etch rates of silica. Water's own path also runs in such a bath, so a barrier above water's doesn't mean that this etchant slows the step. In our own tests, three new searches in place of the one, with an earlier and less thorough way of following them up, moved 102 barriers by 4 kJ/mol (6%) on average, 13 of them by over 10, and by at most 26. Converging and vibrating the structures again in a triple-zeta basis on every atom moved 21 smaller cases' barriers by 1.2 kJ/mol (1.4%) on average, and by at most 4. The forces leave out the grid's response. Adding it, on a finer grid, moved 34 structures' free energies by 0.3 kJ/mol on average (0.4% of a typical barrier), and by at most 3.", "separate_reactants": {"about": "The zero of every level is the cluster alone at 1 mol/L, and the etchant together with its waters at 1 mol/L, each in the continuum. The etchant's waters are arranged as in a further search, for forms with fewer hydrogen bonds, whose softer vibrations lower the free energy. ", "cluster": {"centre": "Si2", "centre's_charge": 1.84, "centre's_neighbours": [{"atoms": "Si2–O7", "group": "O(Si), which leaves", "length_ang": 1.637, "bond_order": 0.72, "charge": -1.01, "hydrogen_bonds_accepted": 0}, {"atoms": "Si2–C1", "group": "CH₃", "length_ang": 1.834, "bond_order": 0.82, "charge": -0.93, "angle_from_the_leaving_atom": 111}, {"atoms": "Si2–O3", "group": "O(Si)", "length_ang": 1.637, "bond_order": 0.72, "charge": -1.01, "hydrogen_bonds_accepted": 0, "angle_from_the_leaving_atom": 108}, {"atoms": "Si2–O5", "group": "O(Si)", "length_ang": 1.637, "bond_order": 0.72, "charge": -1.01, "hydrogen_bonds_accepted": 0, "angle_from_the_leaving_atom": 108}], "highest_filled_eV": -10.901, "lowest_empty_eV": 0.839}, "etchant_with_its_waters": {"molecules": "NH₄⁺ + 4 H₂O", "highest_filled_eV": -11.827, "imaginary_modes_counted_as_real_per_cm": ["42i", "26i", "24i"]}}, "mechanism": "associative: the centre takes a new group, and the bond breaks afterwards", "lowest_path_found": [{"point": "the reactants' complex", "molecules": "Si₄CH₁₂O₃ + NH₄⁺ + 4 H₂O", "free_energy_at_25_C_kJ_per_mol": {"ωB97M-V": 43.1, "PBE0-D3(BJ)": 35.1, "r²SCAN-D4": 33.2, "LC-ωPBE-D3(BJ)": 41.9, "ωB97M-V in C-PCM": 47.9}, "energy_without_thermal_terms_by_ωB97M-V_kJ_per_mol": -47.9, "centre": "Si2", "centre's_charge": 1.83, "centre's_neighbours": [{"atoms": "Si2–O7", "group": "O(Si), which leaves", "length_ang": 1.643, "bond_order": 0.71, "charge": -1.0, "hydrogen_bonds_accepted": 1}, {"atoms": "Si2–C1", "group": "CH₃", "length_ang": 1.837, "bond_order": 0.81, "charge": -0.94, "angle_from_the_leaving_atom": 112}, {"atoms": "Si2–O3", "group": "O(Si)", "length_ang": 1.619, "bond_order": 0.76, "charge": -1.0, "hydrogen_bonds_accepted": 0, "angle_from_the_leaving_atom": 106}, {"atoms": "Si2–O5", "group": "O(Si)", "length_ang": 1.649, "bond_order": 0.7, "charge": -1.0, "hydrogen_bonds_accepted": 1, "angle_from_the_leaving_atom": 107}]}, {"point": "saddle 1", "what": "Between the two ends of its descents, Si2–O13 forms, H32 moves from O11 to O9 and H36 moves from O13 to O11.", "unstable_mode_per_cm": "649i", "that_mode_mostly_changes": ["O11–H32", "O9–H32"], "free_energy_at_25_C_kJ_per_mol": {"ωB97M-V": 128.4, "PBE0-D3(BJ)": 118.4, "r²SCAN-D4": 106.7, "LC-ωPBE-D3(BJ)": 125.3, "ωB97M-V in C-PCM": 138.1}, "energy_without_thermal_terms_by_ωB97M-V_kJ_per_mol": 27.2, "centre": "Si2", "centre's_charge": 1.75, "centre's_neighbours": [{"atoms": "Si2–O7", "group": "O(Si), which leaves", "length_ang": 1.827, "bond_order": 0.47, "charge": -1.0, "hydrogen_bonds_accepted": 1}, {"atoms": "Si2–C1", "group": "CH₃", "length_ang": 1.874, "bond_order": 0.78, "charge": -0.91, "angle_from_the_leaving_atom": 92}, {"atoms": "Si2–O3", "group": "O(Si)", "length_ang": 1.714, "bond_order": 0.63, "charge": -0.99, "hydrogen_bonds_accepted": 1, "angle_from_the_leaving_atom": 87}, {"atoms": "Si2–O5", "group": "O(Si)", "length_ang": 1.678, "bond_order": 0.67, "charge": -1.0, "hydrogen_bonds_accepted": 0, "angle_from_the_leaving_atom": 88}, {"atoms": "Si2–O13", "group": "OH", "length_ang": 1.819, "bond_order": 0.51, "charge": -0.86, "hydrogen_bonds_accepted": 1, "angle_from_the_leaving_atom": 176}], "other_changing_bonds": [{"atoms": "O9–H32", "length_ang": 1.199, "bond_order": 0.43}, {"atoms": "O11–H32", "length_ang": 1.223, "bond_order": 0.41}, {"atoms": "O11–H36", "length_ang": 1.041, "bond_order": 0.63}, {"atoms": "O13–H36", "length_ang": 1.506, "bond_order": 0.21}]}, {"point": "intermediate 1", "what": "an adduct", "molecules": "Si₄CH₁₃O₄⁻ + NH₄⁺ + H₃O⁺ + 2 H₂O", "free_energy_at_25_C_kJ_per_mol": {"ωB97M-V": 114.1, "PBE0-D3(BJ)": 107.5, "r²SCAN-D4": 96.6, "LC-ωPBE-D3(BJ)": 111.7, "ωB97M-V in C-PCM": 127.6}, "energy_without_thermal_terms_by_ωB97M-V_kJ_per_mol": 18.4, "centre": "Si2", "centre's_charge": 1.76, "centre's_neighbours": [{"atoms": "Si2–O7", "group": "O(Si), which leaves", "length_ang": 1.881, "bond_order": 0.43, "charge": -0.96, "hydrogen_bonds_accepted": 1}, {"atoms": "Si2–C1", "group": "CH₃", "length_ang": 1.874, "bond_order": 0.77, "charge": -0.9, "angle_from_the_leaving_atom": 90}, {"atoms": "Si2–O3", "group": "O(Si)", "length_ang": 1.68, "bond_order": 0.66, "charge": -1.0, "hydrogen_bonds_accepted": 0, "angle_from_the_leaving_atom": 85}, {"atoms": "Si2–O5", "group": "O(Si)", "length_ang": 1.763, "bond_order": 0.55, "charge": -1.03, "hydrogen_bonds_accepted": 0, "angle_from_the_leaving_atom": 171}, {"atoms": "Si2–O9", "group": "OH", "length_ang": 1.713, "bond_order": 0.64, "charge": -0.84, "hydrogen_bonds_accepted": 2, "angle_from_the_leaving_atom": 85}]}, {"point": "saddle 2", "what": "Between the two ends of its descents, Si2–O7 breaks and H33 moves from O11 to O7.", "unstable_mode_per_cm": "176i", "that_mode_mostly_changes": ["O7–H33", "O11–H33"], "free_energy_at_25_C_kJ_per_mol": {"ωB97M-V": 113.1, "PBE0-D3(BJ)": 106.5, "r²SCAN-D4": 95.5, "LC-ωPBE-D3(BJ)": 110.5, "ωB97M-V in C-PCM": 125.9}, "energy_without_thermal_terms_by_ωB97M-V_kJ_per_mol": 18.3, "note": "By ωB97M-V, with the thermal terms, it lies under a neighbouring minimum, and so is no barrier from that side.", "centre": "Si2", "centre's_charge": 1.76, "centre's_neighbours": [{"atoms": "Si2–O7", "group": "O(Si), which leaves", "length_ang": 1.898, "bond_order": 0.41, "charge": -0.94, "hydrogen_bonds_accepted": 1}, {"atoms": "Si2–C1", "group": "CH₃", "length_ang": 1.872, "bond_order": 0.78, "charge": -0.9, "angle_from_the_leaving_atom": 90}, {"atoms": "Si2–O3", "group": "O(Si)", "length_ang": 1.678, "bond_order": 0.67, "charge": -1.0, "hydrogen_bonds_accepted": 0, "angle_from_the_leaving_atom": 85}, {"atoms": "Si2–O5", "group": "O(Si)", "length_ang": 1.757, "bond_order": 0.56, "charge": -1.03, "hydrogen_bonds_accepted": 0, "angle_from_the_leaving_atom": 171}, {"atoms": "Si2–O9", "group": "OH", "length_ang": 1.711, "bond_order": 0.65, "charge": -0.84, "hydrogen_bonds_accepted": 2, "angle_from_the_leaving_atom": 85}], "other_changing_bonds": [{"atoms": "O7–H33", "length_ang": 1.308, "bond_order": 0.33}, {"atoms": "O11–H33", "length_ang": 1.125, "bond_order": 0.51}]}, {"point": "the products' complex", "molecules": "Si₃CH₁₀O₃ + SiH₄O + NH₄⁺ + 3 H₂O", "free_energy_at_25_C_kJ_per_mol": {"ωB97M-V": 49.2, "PBE0-D3(BJ)": 40.2, "r²SCAN-D4": 37.2, "LC-ωPBE-D3(BJ)": 50.1, "ωB97M-V in C-PCM": 52.0}, "energy_without_thermal_terms_by_ωB97M-V_kJ_per_mol": -43.8, "centre": "Si2", "centre's_charge": 1.84, "centre's_neighbours": [{"atoms": "Si2–O7", "group": "OH(Si), which leaves", "length_ang": 4.14, "bond_order": 0, "charge": -0.89, "hydrogen_bonds_accepted": 1}, {"atoms": "Si2–C1", "group": "CH₃", "length_ang": 1.838, "bond_order": 0.81, "charge": -0.93}, {"atoms": "Si2–O3", "group": "O(Si)", "length_ang": 1.635, "bond_order": 0.72, "charge": -1.01, "hydrogen_bonds_accepted": 0}, {"atoms": "Si2–O5", "group": "O(Si)", "length_ang": 1.637, "bond_order": 0.73, "charge": -1.01, "hydrogen_bonds_accepted": 0}, {"atoms": "Si2–O12", "group": "OH", "length_ang": 1.648, "bond_order": 0.74, "charge": -0.91, "hydrogen_bonds_accepted": 1}]}], "barrier": {"at_25_C_kJ_per_mol": {"ωB97M-V": 128.4, "PBE0-D3(BJ)": 118.4, "r²SCAN-D4": 106.7, "LC-ωPBE-D3(BJ)": 125.3, "ωB97M-V in C-PCM": 138.1}, "range_over_the_methods_kJ_per_mol": 31.4, "that_range_as_percent_of_ωB97M-V's_barrier": 24, "by_ωB97M-V_it_runs": "from the separate reactants to saddle 1", "its_parts_by_ωB97M-V_kJ_per_mol": {"energy_in_a_vacuum": 75.1, "the_continuum": -47.9, "zero_point_energy": 19.2, "thermal_enthalpy": -18.9, "minus_T_times_entropy": 100.8}, "the_same_rise_by_the_structures'_B3LYP-D4_kJ_per_mol": 132.9}, "rates": [{"celsius": 25, "barrier_by_ωB97M-V_kJ_per_mol": 128.4, "log10_of_the_rate_per_second_with_1_mol_per_L_of_etchant": {"ωB97M-V": -9.7, "PBE0-D3(BJ)": -8.0, "r²SCAN-D4": -5.9, "LC-ωPBE-D3(BJ)": -9.2, "ωB97M-V in C-PCM": -11.4}, "log10_of_the_dilute_rate_constant_from_the_separate_reactants_by_ωB97M-V_L_per_mol_s": -9.7}, {"celsius": 80, "barrier_by_ωB97M-V_kJ_per_mol": 145.1, "log10_of_the_rate_per_second_with_1_mol_per_L_of_etchant": {"ωB97M-V": -8.6, "PBE0-D3(BJ)": -7.1, "r²SCAN-D4": -5.4, "LC-ωPBE-D3(BJ)": -8.1, "ωB97M-V in C-PCM": -10.0}}], "net_reaction": {"about": "That bond's reaction with the neutral reagent, between separate molecules in the continuum with no explicit water, each at 1 mol/L but for water, which is pure. Against eight measured equilibria, ωB97M-V's net reactions are 28 kJ/mol (109%) too favourable for the four in which HF replaces a borate's OH, and 6 (47%) off on average for the rest.", "smiles": "C[Si](O[SiH3])(O[SiH3])O[SiH3] + O >> C[Si](O)(O[SiH3])O[SiH3] + O[SiH3]", "free_energy_at_25_C_kJ_per_mol": {"ωB97M-V": 5.2, "PBE0-D3(BJ)": 6.6, "r²SCAN-D4": 4.5, "LC-ωPBE-D3(BJ)": 8.6, "CCSD(T)": 7.1, "ωB97M-V in C-PCM": 5.9}, "energy_without_thermal_terms_by_ωB97M-V_kJ_per_mol": 21.3}, "other_saddles_or_held_points": {"about": "These are the structures' own B3LYP-D4 energies, with no thermal terms, above the reactants' complex. None is on the paths above.", "list": [{"between": ["intermediate 1", "an adduct"], "is_a_saddle": true, "energy_kJ_per_mol": 93.2, "changing_bonds_ang": ["O–H 1.20", "O–H 1.21"]}, {"between": ["the reactants' complex", "an adduct"], "is_a_saddle": true, "energy_kJ_per_mol": 96.1, "changing_bonds_ang": ["Si–O 1.95"]}, {"between": ["the reactants' complex", "the products' complex"], "is_a_saddle": true, "energy_kJ_per_mol": 110.1, "changing_bonds_ang": ["Si–O 1.95", "O–H 1.41", "O–H 1.46", "N–H 1.40", "O–H 1.13", "O–H 1.07", "O–H 1.05"]}]}, "starts_in_the_search": 10152, "series": ["Si(OSiH₃)₂R–OSiH₃, in which what changes is the group R on the centre", "Si–OSiH₃, with OSiH₃ or CH₃ on the centre, in which what changes is the number of CH₃ groups on the centre", "Si(OSiH₃)₂(CH₃)–OSiH₃ with each etchant"], "structures_ang": {"the separate cluster": ["C -0.436 2.514 -1.015", "Si -0.142 0.832 -0.345", "O -1.552 0.116 0.077", "Si -2.288 -0.923 1.121", "O 0.814 0.897 0.982", "Si 1.932 0.108 1.898", "O 0.594 -0.116 -1.459", "Si 0.783 -1.652 -2.021", "H 0.515 2.979 -1.320", "H -0.908 3.155 -0.255", "H -1.099 2.469 -1.893", "H -1.984 -0.538 2.520", "H -1.806 -2.304 0.877", "H -3.748 -0.852 0.884", "H 2.375 1.025 2.972", "H 1.325 -1.108 2.493", "H 3.090 -0.284 1.059", "H -0.543 -2.267 -2.273", "H 1.557 -1.586 -3.281", "H 1.519 -2.465 -1.022"], "the reactants' complex": ["C 1.334 0.407 -3.204", "Si 0.424 0.102 -1.638", "O -1.105 0.631 -1.665", "Si -2.377 1.460 -2.293", "O 1.148 0.862 -0.366", "Si 2.604 0.904 0.431", "O 0.355 -1.500 -1.278", "Si 1.216 -2.912 -1.372", "O -0.772 2.191 1.258", "N 0.256 -1.667 2.610", "O -3.027 0.605 1.081", "O -1.781 -1.814 0.701", "O 0.209 0.986 3.532", "H 0.840 -0.104 -4.046", "H 2.368 0.032 -3.132", "H 1.375 1.485 -3.426", "H -2.602 2.691 -1.502", "H -2.082 1.823 -3.701", "H -3.580 0.599 -2.243", "H 2.593 2.093 1.309", "H 2.758 -0.329 1.236", "H 3.705 0.997 -0.556", "H 1.164 -3.438 -2.756", "H 2.624 -2.659 -0.984", "H 0.592 -3.872 -0.435", "H -3.481 0.633 1.937", "H -0.821 3.150 1.127", "H -0.153 1.858 0.577", "H 0.279 -0.685 2.980", "H 0.111 -2.326 3.381", "H 1.150 -1.879 2.156", "H -1.237 -1.712 -0.101", "H -2.273 1.234 1.170", "H -2.255 -0.952 0.805", "H -0.523 -1.759 1.908", "H 1.083 1.352 3.737", "H -0.118 1.514 2.766"], "saddle 1": ["C -0.103 1.775 0.379", "Si 0.873 0.298 -0.238", "O 0.084 -1.087 -0.866", "Si 0.158 -2.650 -0.319", "O 2.549 0.244 -0.153", "Si 3.824 0.912 -0.936", "O 0.812 -0.509 1.400", "Si 2.032 -0.658 2.483", "O -2.253 -0.334 -1.983", "N -1.730 -0.604 2.412", "O -1.329 1.718 -2.850", "O -3.581 0.130 0.298", "O 0.917 0.999 -1.916", "H 0.009 2.659 -0.264", "H 0.183 2.041 1.407", "H -1.175 1.516 0.398", "H 1.538 -3.038 0.050", "H -0.288 -3.493 -1.457", "H -0.760 -2.898 0.817", "H 3.726 2.393 -0.974", "H 3.942 0.402 -2.326", "H 5.047 0.532 -0.187", "H 3.073 -1.632 2.067", "H 1.424 -1.163 3.745", "H 2.691 0.639 2.791", "H -2.807 -0.145 -1.173", "H -1.403 -0.714 -1.625", "H -1.937 -1.539 2.776", "H -1.829 0.077 3.172", "H -2.407 -0.370 1.657", "H -0.741 -0.577 2.037", "H -1.891 0.704 -2.461", "H -1.305 1.727 -3.821", "H -3.785 1.075 0.401", "H -4.440 -0.320 0.360", "H -0.363 1.515 -2.519", "H 1.244 0.375 -2.582"], "intermediate 1": ["C -1.308 1.407 0.037", "Si -0.110 0.214 0.843", "O 1.242 0.792 1.657", "Si 1.585 1.011 3.250", "O -0.972 -0.033 2.361", "Si -2.307 0.369 3.186", "O 0.978 0.267 -0.691", "Si 2.479 0.953 -0.734", "O -0.255 -1.459 0.499", "N 1.680 -2.769 -0.948", "O -0.051 -0.373 -2.826", "O -1.402 1.736 -3.587", "O -1.602 -2.199 -1.813", "H -0.768 2.266 -0.389", "H -1.810 0.898 -0.803", "H -2.089 1.790 0.711", "H 1.593 -0.270 3.998", "H 2.949 1.596 3.305", "H 0.646 1.955 3.904", "H -2.438 1.842 3.364", "H -2.253 -0.252 4.536", "H -3.545 -0.109 2.508", "H 2.489 2.376 -0.319", "H 2.892 0.904 -2.164", "H 3.490 0.194 0.041", "H -0.569 0.429 -3.156", "H 0.958 -2.280 -0.356", "H 1.501 -3.779 -0.963", "H 2.619 -2.603 -0.569", "H 1.636 -2.406 -1.907", "H -1.265 -1.984 -0.911", "H -0.723 -1.086 -2.566", "H 0.419 -0.079 -1.883", "H -0.946 2.294 -4.238", "H -1.502 2.298 -2.801", "H -2.546 -1.980 -1.797", "H -0.696 -1.930 1.223"], "saddle 2": ["C -1.366 1.343 0.021", "Si -0.138 0.199 0.850", "O 1.183 0.831 1.671", "Si 1.498 1.086 3.265", "O -1.005 -0.082 2.352", "Si -2.377 0.240 3.154", "O 0.977 0.302 -0.682", "Si 2.438 1.077 -0.701", "O -0.201 -1.474 0.494", "N 1.797 -2.709 -0.938", "O 0.021 -0.379 -2.813", "O -1.373 1.710 -3.602", "O -1.517 -2.257 -1.832", "H -2.174 1.690 0.681", "H -0.854 2.226 -0.392", "H -1.830 0.816 -0.830", "H 1.551 -0.185 4.028", "H 2.833 1.730 3.326", "H 0.508 1.994 3.894", "H -2.603 1.703 3.317", "H -2.303 -0.367 4.509", "H -3.570 -0.322 2.460", "H 2.353 2.496 -0.280", "H 2.872 1.057 -2.125", "H 3.478 0.374 0.087", "H -0.510 0.405 -3.157", "H 1.050 -2.250 -0.353", "H 1.665 -3.727 -0.946", "H 2.724 -2.495 -0.556", "H 1.740 -2.355 -1.900", "H -2.465 -2.052 -1.827", "H -0.636 -1.106 -2.572", "H 0.471 -0.059 -1.833", "H -0.916 2.283 -4.238", "H -1.499 2.262 -2.813", "H -1.195 -2.033 -0.928", "H -0.629 -1.971 1.208"], "the products' complex": ["C 2.680 -0.857 -1.871", "Si 1.535 0.474 -1.326", "O 0.015 0.117 -1.810", "Si -1.603 0.383 -1.706", "O 1.963 1.916 -1.971", "Si 1.815 3.549 -1.811", "O -0.996 -2.399 0.247", "Si -0.756 -3.517 -0.948", "O -1.247 0.020 3.146", "N -0.312 2.288 1.763", "O 0.788 -1.277 1.904", "O 1.553 0.717 0.305", "O -3.074 -1.331 1.665", "H 2.622 -0.999 -2.961", "H 3.720 -0.611 -1.604", "H 2.413 -1.810 -1.386", "H -1.973 1.493 -2.620", "H -2.317 -0.845 -2.120", "H -1.983 0.752 -0.323", "H 2.786 4.048 -0.808", "H 0.439 3.895 -1.374", "H 2.094 4.169 -3.127", "H -0.003 -2.949 -2.091", "H -2.104 -3.933 -1.398", "H -0.011 -4.693 -0.428", "H -1.997 -0.436 2.677", "H -1.456 -0.009 4.091", "H 0.423 1.847 1.167", "H -0.742 1.537 2.351", "H -1.028 2.716 1.167", "H 0.105 3.009 2.360", "H 0.135 -0.853 2.518", "H 1.394 -1.799 2.452", "H 1.361 -0.056 0.900", "H -0.247 -2.068 0.807", "H -2.411 -1.753 1.066", "H -3.582 -0.733 1.097"]}, "run_times": ["search by a learned potential (OrbMol-v2) plus a model of solvation (37 atoms): 846 s on 32 vCPUs (AMD EPYC).", "convergence of saddles, with the descents to their ends, by B3LYP-D4 in C-PCM water, in PySCF, 5 runs (37 atoms): 1,041 to 1,467 s each on 16 vCPUs (AMD EPYC).", "relaxation of the lowest candidates by B3LYP-D4 in C-PCM water, in PySCF, 3 runs (37 atoms): 901 to 1,155 s each on 16 vCPUs (AMD EPYC).", "vibrations by B3LYP-D4 in C-PCM water, in PySCF, 5 runs (37 atoms): 1,191 to 2,002 s each on 32 vCPUs (AMD EPYC, Intel Xeon).", "def2-TZVPD single points in PySCF, in four functionals in SMD water, and in ωB97M-V also in C-PCM and a vacuum, 8 runs (37 atoms): 953 to 1,658 s each on 8 vCPUs (AMD EPYC, Intel Xeon).", "search by a learned potential (OrbMol-v2) plus a model of solvation, 3 runs (17 to 20 atoms): 240 to 461 s each on 16 vCPUs (AMD EPYC, Intel Xeon).", "relaxation of the lowest candidates by B3LYP-D4 in C-PCM water, in PySCF, 2 runs (17 to 20 atoms): 146 to 205 s each on 8 vCPUs (AMD EPYC).", "vibrations by B3LYP-D4 in C-PCM water, in PySCF, 2 runs (17 to 20 atoms): 178 to 328 s each on 16 vCPUs (AMD EPYC).", "relaxation of the lowest candidates by B3LYP-D4 in C-PCM water, in PySCF, 3 runs (3 to 17 atoms): 17 to 159 s each on 4 vCPUs (AMD EPYC).", "vibrations by B3LYP-D4 in C-PCM water, in PySCF, 3 runs (3 to 17 atoms): 7 to 412 s each on 4 vCPUs (AMD EPYC).", "search by a learned potential (OrbMol-v2) plus a model of solvation, 2 runs (3 to 6 atoms): 10 to 18 s each on 4 vCPUs (AMD EPYC).", "def2-TZVPD single points in PySCF, in four functionals in SMD water, and in ωB97M-V also in C-PCM and a vacuum, 5 runs (3 to 20 atoms): 18 to 327 s each on 4 vCPUs (AMD EPYC)."]}